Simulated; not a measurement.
{"formula": "Ra2Cu2PaSe5", "space_group": "C2/m", "property": "relaxed structure and formation energy", "method": {"name": "r²SCAN+rVV10", "program": "dft", "known_error": "On compounds of Pa to Cm in our tests, with or without rVV10, it missed over 50 measured formation enthalpies by 0.07 to 0.08 eV per atom and 147 volumes by 2.2% on average."}, "notes": ["A learned potential took the relaxation's first steps, and DFT finished it. No distortion of lower symmetry was looked for, except any that an order of spins or orbitals brings, so the crystal may be unstable against one.", "The values with spin–orbit coupling rest on a further run, with no atom moved and the spins started along c. All the others leave it out. With Pa to Cm we haven't tested the coupling's effect on the formation energy against measurement, and it can differ much between functionals and between programs.", "The hull is built from a list of measured and predicted phases of these elements, in the same method. Most of those were relaxed by a learned potential and then loosely by DFT, which in a few left the potential's cell as it was.", "In our tests the cohesive energies of 22 transition metals missed by 0.4 eV per atom on average, and a compound carries its elements' errors in proportion.", "In our tests the cohesive energies of Th to Cm missed by up to 1 eV per atom.", "A label such as Se1 counts that element's sites, in the structure's order.", "The formation energy is relative to bcc Ra, fcc Cu, tetragonal Pa and trigonal Se.", "Our list of phases has no other structure of this formula, so none was compared.", "Nearly all the compounds of Ra from which the hull is built are copies of like elements' compounds, so a missing competing phase is likelier than usual.", "Few compounds of Pa have been made, so a missing competing phase is likelier than usual.", "A partly filled 5f shell has several states in r²SCAN, and a calculation can end in one that is up to 0.1 eV per atom above the lowest, with another gap and another ranking of the magnetic orders.", "The moments on protactinium are the spins alone, without the orbital moment, which opposes the spin and is usually as large or larger. The real moments on protactinium, and their order, may be quite different, or they may vanish.", "Radium and protactinium have no stable isotopes, so this crystal is radioactive.", "Its gap is called direct or indirect in the zone of the magnetic cell, which is twice as large as the crystal's primitive cell and folds its bands. r²SCAN puts the filled 5f levels of protactinium too high and the empty ones too low, so the real gap may be much wider than r²SCAN's.", "r²SCAN+rVV10 can choose the wrong magnetic order, or give one to a crystal that really has none."], "caution": "Some of these results are doubtful; see the notes after them.", "values": {"formation_energy_eV_per_atom": -1.526, "energy_above_hull_meV_per_atom": 0, "cohesive_energy_eV_per_atom": 4.72, "band_gap_eV": 0.08, "gap_is_direct": true, "least_direct_gap_eV": 0.08, "density_g_per_cm3": 7.45, "volume_Å3_per_atom": 26.84, "magnetic_order": "antiferromagnetic", "kind_of_order_is_decided_in_this_method": false, "net_moment_μB_per_formula_unit": 0.0, "formation_energy_with_spin_orbit_eV_per_atom": -1.526, "band_gap_with_spin_orbit_eV": 0.0, "dimensions_of_bonding": 3, "is_polar": false, "nearest_neighbours_Å": {"Cu–Se": 2.44, "Pa–Se": 2.82, "Ra–Se": 3.25}, "neighbours": {"Ra": "8 Se at 3.25 to 3.63 Å", "Cu": "4 Se (2 at 2.44 and 2 at 2.47 Å) and 2 Pa at 3.35 Å [CuSe₄ tetrahedron, angles 104 to 117°]", "Pa": "6 Se (2 at 2.82 and 4 at 2.91 Å) and 4 Cu at 3.35 Å [PaSe₆ octahedron]", "Se1": "2 Cu at 2.44 Å (180° apart) and 4 Ra at 3.25 Å", "Se2": "2 Cu at 2.47 Å (117° apart), 1 Pa at 2.82 Å and 3 Ra (2 at 3.40 and 1 at 3.63 Å)", "Se3": "1 Cu at 2.44 Å, 2 Pa at 2.91 Å and 3 Ra (1 at 3.51 and 2 at 3.52 Å)"}, "shortest_distances_of_other_pairs_Å": {"Ra–Cu": 3.92}, "lowest_mixture_of_other_formulas": [{"formula": "Ra2Cu4PaSe6", "space_group": "P2_1/c", "share_of_atoms": 0.65, "formation_energy_eV_per_atom": -1.224, "structure_is_by_analogy": true}, {"formula": "Ra4PaSe6", "space_group": "R-3c", "share_of_atoms": 0.236, "formation_energy_eV_per_atom": -2.137, "structure_is_by_analogy": true}, {"formula": "RaPa2Se5", "space_group": "I4/mcm", "share_of_atoms": 0.114, "formation_energy_eV_per_atom": -1.867, "structure_is_by_analogy": true}], "energy_above_that_mixture_meV_per_atom": -14}, "structure": {"cell": {"a": 14.478, "b": 4.219, "c": 9.748, "beta": 115.64}, "sites": [["Ra", "4i", 0.1774, 0, 0.7012], ["Cu", "4i", 0.4518, 0, 0.7104], ["Pa", "2a", 0, 0, 0], ["Se", "2d", 0, 0.5, 0.5], ["Se", "4i", 0.1421, 0, 0.3095], ["Se", "4i", 0.3852, 0, 0.0628]], "relaxed_in": "r²SCAN+rVV10", "before_relaxation": {"source": "a guess, made by putting other elements into another crystal's structure, with its cell estimated from like compounds, by learned potentials and a fit to DFT's volumes", "space_group": "C2/m", "cell": {"a": 14.589, "b": 4.318, "c": 9.909, "beta": 115.55}, "sites": [["Ra", "4i", 0.1746, 0, 0.6968], ["Cu", "4i", 0.4487, 0, 0.7083], ["Pa", "2a", 0, 0, 0], ["Se", "2d", 0, 0.5, 0.5], ["Se", "4i", 0.147, 0, 0.3095], ["Se", "4i", 0.3843, 0, 0.0632]]}}, "notes_on_the_results": {"notes": ["Through its 8 Se, Ra shares faces with 2 Ra, edges with 5 Ra, 5 Cu and 3 Pa, and corners with 2 Ra, 3 Cu and 3 Pa. Through its 4 Se, Cu shares edges with 5 Ra and 2 Pa, and corners with 3 Ra and 3 Cu (Cu–Se–Cu 117 to 180°). Through its 6 Se, Pa shares edges with 6 Ra, 4 Cu and 2 Pa, and corners with 6 Ra.", "The relaxed crystal is itself among the listed phases, one built by analogy with a form of Ba₂Cu₂USe₅.", "The magnetic order is undecided, since the lowest states are too close to rank with confidence.", "With spin–orbit coupling any gap is at most 0.02 eV."]}, "run_times": {"relaxation_and_ground_state": ["The learned potential PET-MAD, first guess at the structure, which DFT may not use (10 atoms): 12 s on 4 vCPUs (AMD EPYC).", "r²SCAN+rVV10 single point, 2 runs (10 atoms): 62 s (120 k-points, light settings) and 1.8 min (36 k-points, spin-polarised) on 4 vCPUs (Intel Xeon).", "r²SCAN+rVV10 single point, 15 runs (spin-polarised): from 12 s (10 atoms, 144 k-points, light settings) to 5.8 min (20 atoms, 192 k-points) on 16 vCPUs, summing to 27 min.", "r²SCAN+rVV10 relaxation (10 atoms, 144 k-points, spin-polarised, 8 steps): 5.5 min on 16 vCPUs (Intel Xeon).", "r²SCAN+rVV10 single point with band energies, 3 runs (20 atoms, spin-polarised): from 2.2 min (60 k-points, bands at 7 k-points) to 7.2 min (192 k-points, bands at 139 k-points) on 16 vCPUs, summing to 13 min.", "r²SCAN+rVV10+SOC single point with band energies (20 atoms, 60 k-points, bands at 7 k-points): 7.4 min on 16 vCPUs (AMD EPYC).", "Together these used 14 vCPU-hours."]}}